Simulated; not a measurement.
{"fragment": "MoO(N(CH3)2)", "formula": "MoC2H6NO", "face": "Mo(321)", "about": "Part of a network of reactions for the thermal atomic layer deposition of Mo on itself. The slab was cut from the crystal at rev-vdW-DF2's lattice (a = 3.149 Å), and is 8.2 Å thick, with its lowest 45% of atoms held. It has narrow (110) terraces, between close-packed steps. In rev-vdW-DF2's tests of this slab with Cl, CO and an adatom, a finer k-mesh than the energies' moved an energy of adsorption by up to 0.02 eV (0.9%), a wider cell (where the site was the same) by 0.010 eV (0.5%), and more held layers by 0.007 eV (0.4%), where the percentages are of those energies' mean size.", "method": "Plane-wave PAW DFT. rev-vdW-DF2 made the structures and vibrations, from starts that learned potentials proposed, and r²SCAN+rVV10, optB88-vdW and RPBE are single points on those structures. optB88-vdW is close kin to rev-vdW-DF2, so their agreement shows little, and RPBE has no dispersion, so it binds large fragments too weakly. A star marks what is adsorbed. Each fragment is alone in its cell on a clean face, where a film that grows is crowded and rough. Energies are electronic, with no zero-point energy unless they say so. The slab is Mo66, with its lowest 30 atoms held, in a cell of 1.11 nm² by 25 Å, with a dipole correction. Its k-mesh is 2×2 shifted for structures and 3×3 for energies, which are extrapolated from a Gaussian smearing of 0.2 eV. Each energy had a search for lower electronic states. rev-vdW-DF2's also tested for a magnet, and the other methods have spin only where it found one. Free molecules and solids were relaxed in rev-vdW-DF2 too, in cells and meshes of their own, and each method has one cutoff for them and the slab. Atoms count as bonded within 1.22 times the sum of their covalent radii plus 0.1 Å, and hollows of different stacking aren't told apart. Wavenumbers are with the slab held still, so by the reduced mass the stretch of a bond to one of its atoms is too low, by up to about half where that atom is much the lighter.", "search": "The learned potential PET-MAD relaxed 112 starts, which were made by docking it at random sites. It then tried 96 changes to the lowest. Another learned potential relaxed 144 more starts. DFT relaxed 5 of the proposed structures.", "known_errors": ["Against 9 binding energies of H, O and small molecules on Ru, Rh and Ir, derived from measurements, the mean absolute error was 0.33 eV (29% of the mean size) in rev-vdW-DF2, 0.49 (43%) in r²SCAN+rVV10, 0.33 (29%) in optB88-vdW and 0.29 (25%) in RPBE. In rev-vdW-DF2, all of them were too strong. RPBE's error is mostly that of NH₃ and two alkanes, which it binds too weakly or not at all. In rev-vdW-DF2, 7 differences between them of over 0.2 eV (0.61 on average) were 25% off, and 100% had the right sign. So rev-vdW-DF2 missed our pass mark (0.2 eV and 25%, with differences under 50% off and 85% right in sign). Trends between faces are barely tested. No measured case had a halogen, a precursor or a large ligand, or was on Mo or a compound.", "In all 26 whole reactions that were checked against tabulated enthalpies (of metal halides, carbonyls and RuO₄), all four methods put the way from the gaseous precursor to the film too far uphill, by a mean 1.6 to 1.9 eV a molecule (47% to 57% of the mean size). Their spread doesn't show this error, and how it's shared among the steps is unknown.", "A random 75 early fragments were searched again, about three times as hard and from another seed. In rev-vdW-DF2 that found a state over 0.1 eV lower (3% of a mean formation energy) in 6 of them, by at most 0.8 eV. The larger ones among them had had about 50 to 65 starts on PET-MAD, where later ones have 112."], "first_starts_that_became_something_else_on_PET-MAD": {"Mo(N(CH3)2)* + O*": 1}, "formation_energy_eV": {"reaction": "Mo(solid) + 2 CH4(g) + NH3(g) + H2O(g) → MoO(N(CH3)2)* + 3.5 H2(g)", "rev-vdW-DF2": -0.99, "r²SCAN+rVV10": -0.94, "optB88-vdW": -1.14, "RPBE": 0.65, "range": "1.79 eV, 192% of their mean size (0.20 eV without RPBE)", "signs": "differ, but only by RPBE's"}, "in_rev-vdW-DF2": {"bonded": "Mo to 6 Mo; N to 1 Mo; O to 2 Mo", "bonds_to_the_slab_Å": {"Mo1–Mo(s)": [2.49, 2.67, 2.72, 3.0, 3.03, 3.14], "N6–Mo(s)": [2.21], "O11–Mo(s)": [2.02, 2.1]}, "own_bonds_Å": {"Mo1–N6": 2.1, "C2–N6": 1.47, "N6–C7": 1.48, "Mo1–O11": 1.99}, "bader_charge_e": -1.04, "bader_charges_e": {"Mo1": 0.62, "C2": 0.27, "N6": -1.11, "C7": 0.28, "O11": -1.1}, "work_function_eV": {"clean": 4.45, "with_it": 3.99}, "d_band_centre_of_the_bonded_atoms_when_clean_eV": -0.2, "largest_move_of_a_slab_atom_Å": 0.15, "wavenumbers_cm-1": "65 99 110 142 157 186 205 245 256 280 316 415 433 497 535 893 994 1045 1091 1102 1181 1360 1383 1396 1407 1426 1431 2735 2855 2892 2903 2949 2973", "poses_and_their_eV_above_it_on_the_structures_mesh": [["Mo to 6 Mo; N to 1 Mo; O to 2 Mo", 0.0], ["Mo to 6 Mo; N to 1 Mo; O to 2 Mo", 0.06], ["Mo to 6 Mo; N to 1 Mo; O to 3 Mo", 0.38], ["Mo to 6 Mo; N to 1 Mo; O to 1 Mo", 0.42]], "structure_Å": "Mo1 0.00 0.00 0.86; C2 1.85 1.84 2.45; H3 1.12 2.58 2.08; H4 1.60 1.58 3.50; H5 2.86 2.31 2.47; N6 1.86 0.64 1.60; C7 2.66 -0.40 2.27; H8 2.22 -0.66 3.25; H9 3.69 -0.03 2.45; H10 2.72 -1.31 1.66; O11 -1.55 -1.07 1.49; Mo(s) -0.82 0.31 -1.48; Mo(s) 1.20 -1.57 -1.40; Mo(s) 2.15 0.83 -0.59; Mo(s) 0.11 2.71 -0.72; Mo(s) -2.90 -0.47 0.12; Mo(s) -0.81 -2.41 0.06"}, "run_times": ["a search for a fragment's poses with the learned potential PET-MAD (77 atoms): 477 s on 16 vCPUs (AMD EPYC).", "relaxations with a learned potential, and not DFT (77 atoms): 26 s on one shared H100.", "rev-vdW-DF2 relaxation of a slab, 6 runs (66 to 77 atoms): 29 to 452 s each on 16 vCPUs (AMD EPYC, Intel Xeon).", "rev-vdW-DF2 single point on a slab, with a search for lower electronic states, 3 runs (66 to 77 atoms): 16 to 688 s each on 16 vCPUs (AMD EPYC, Intel Xeon).", "r²SCAN+rVV10 single point on a slab, with a search for lower electronic states, 2 runs (66 to 77 atoms): 117 to 229 s each on 16 vCPUs (AMD EPYC, Intel Xeon).", "optB88-vdW single point on a slab, with a search for lower electronic states, 2 runs (66 to 77 atoms): 36 to 213 s each on 16 vCPUs (AMD EPYC, Intel Xeon).", "RPBE single point on a slab, with a search for lower electronic states, 2 runs (66 to 77 atoms): 34 to 55 s each on 16 vCPUs (AMD EPYC).", "rev-vdW-DF2 force constants of an adsorbate by finite differences in the DFT code, 2 runs (77 atoms): 485 to 2,249 s each on 16 vCPUs (AMD EPYC, Intel Xeon)."]}